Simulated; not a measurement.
{"formula": "Rb2Ce2MgS6", "space_group": "C2/m", "property": "effective masses", "method": {"name": "r²SCAN+rVV10 without spin–orbit coupling or phonons, as the bare bands' conductivity masses, averaged over each edge's carriers at 300 K", "program": "The DFT code and BoltzTraP2 26.3.1"}, "notes": ["A carrier's mass is the harmonic mean over directions.", "The distance to the next band is the least at one k-point, among the states within 0.1 eV of the edge.", "A density-of-states mass gives the effective density of states at 300 K, and can lie under the conductivity mass where a band isn't parabolic.", "Values are capped at 50 mₑ. A heavier mass is only rough, and the interpolation's noise can make it far too light.", "Coordinates of k are in the reciprocal axes of the conventional cell.", "The remaining notes are on the crystal's structure and ground state.", "r²SCAN leaves the 4f electron of trivalent Ce at the Fermi level, which can make an insulator a metal. A partly filled 4f shell has several states in r²SCAN, and a calculation can end in one that is up to 0.1 eV per atom above the lowest.", "The gap in r²SCAN+rVV10 is typically 20 to 30% too narrow, by our tests."], "caution": "Some of these results are doubtful; see the notes after them.", "structure": {"cell": {"a": 6.907, "b": 11.95, "c": 8.047, "beta": 106.32}, "sites": [["Rb", "4g", 0, 0.1646, 0], ["Ce", "4h", 0, 0.3339, 0.5], ["Mg", "2c", 0, 0, 0.5], ["S", "4i", 0.2634, 0, 0.3162], ["S", "8j", 0.226, 0.1659, 0.6867]], "relaxed_in": "r²SCAN+rVV10", "starting_structure": "a calculated one from the Alexandria database"}, "values": {"electron_mass_mₑ": "over 50", "electron_masses_by_direction_mₑ": {"along b": "over 50", "along a": "over 50", "normal to the ab plane": "over 50"}, "electron_density_of_states_mass_mₑ": 27, "effective_density_of_conduction_states_at_300_K_per_cm3": 3.4e+21, "conduction_bottom_at": "zone-boundary point k = (0, 0, 0.5)", "distance_to_the_next_conduction_band_eV": 0.0, "hole_mass_mₑ": 3.5, "hole_masses_by_direction_mₑ": {"along a": 2.5, "along b": 2.9, "normal to the ab plane": 9.1}, "hole_density_of_states_mass_mₑ": 8.3, "effective_density_of_valence_states_at_300_K_per_cm3": 6e+20, "valence_top_at": "near k = (0.33, 0.33, 0)", "distance_to_the_next_valence_band_eV": 0.0}, "ground_state": {"method": "r²SCAN+rVV10", "program": "dft", "energy_above_hull_meV_per_atom": 61, "magnetic_order": "none"}, "notes_on_the_results": {"notes": ["Electrons, whose edge lies at the zone-boundary point k = (0, 0, 0.5): 58 mₑ along b, 66 along a and 2300 normal to the ab plane, with a harmonic mean of 92. Their density-of-states mass, with all bands and valleys, is 26.6 mₑ. At the edge's own wavevector, the next band lies 0.09 eV higher. Among the states within 0.1 eV of the edge, that vertical distance falls to zero.", "The conduction band may be cerium's 4f, which r²SCAN misplaces.", "The remaining notes are on the crystal's structure and ground state.", "Its Ce comes out tetravalent, with no moment, which is doubtful in a compound without N, O, F or Cl: in our tests Ce was trivalent in all 30 such compounds that had a gap and a measured structure, though most of their formulas ask for that. So the real crystal, if it exists, may have moments on Ce, and then a narrower gap or none, whatever the method's usual error."], "on_the_method": {"known_error": "We have no test on bands as narrow as its electrons' and holes', whose masses depend strongly on the functional, and whose real carriers often hop as small polarons."}}, "run_times": {"this_property": ["r²SCAN+rVV10 single point with band energies, 5 runs (11 atoms, 30 k-points): from 7 s (bands at 55 k-points) to 26 s (bands at 320 k-points) on 16 vCPUs (Intel Xeon), summing to 82 s.", "r²SCAN+rVV10 single point with band energies (11 atoms, 30 k-points, bands at 1 k-point): 12 s on 4 vCPUs (Intel Xeon).", "BoltzTraP2, band interpolation and Boltzmann transport (11 atoms, 20 bands, 577 irreducible k-points): 10 s on 4 vCPUs (Intel Xeon).", "Together these used 23 vCPU-minutes."]}}